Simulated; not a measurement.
{"formula": "CrPSeS3", "space_group": "C2/m", "property": "band gap", "method": {"name": "HSE06, without phonons or spin–orbit coupling", "program": "dft", "known_error": "In our tests on 44 magnetic insulators of 3d metals, HSE06 missed the measured gap, mostly an edge of absorption, by 0.7 eV on average, and was usually too wide."}, "notes": ["Whether the gap is direct is judged in the zone of the magnetic cell, which is twice as large as the crystal's primitive cell and folds its bands.", "HSE06 can open a false gap in a magnetic chalcogenide, pnictide or intermetallic compound of V, Cr, Fe, Co or Ni that is really a metal, or make a real gap far too wide: in one of our tests three times the measured one.", "The remaining notes are on the crystal's structure and ground state.", "r²SCAN+rVV10 can choose the wrong magnetic order, or give one to a crystal that really has none."], "caution": "The crystal's structure or ground state is in some doubt; see the notes after the results.", "structure": {"cell": {"a": 11.005, "b": 7.405, "c": 6.162, "beta": 92.78}, "sites": [["Cr", "4g", 0, 0.2493, 0], ["P", "4i", 0.2059, 0, 0.8392], ["Se", "4i", 0.1304, 0, 0.1711], ["S", "4i", 0.394, 0, 0.8056], ["S", "8j", 0.135, 0.2298, 0.7072]], "relaxed_in": "r²SCAN+rVV10", "starting_structure": "a calculated one from the Open Quantum Materials Database"}, "values": {"band_gap_eV": 2.16, "gap_type": "direct", "least_direct_gap_eV": 2.16}, "ground_state": {"method": "r²SCAN+rVV10", "program": "dft", "energy_above_hull_meV_per_atom": 3, "band_gap_eV": 1.32, "magnetic_order": "antiferromagnetic", "kind_of_order_is_decided_in_this_method": false}, "notes_on_the_results": {"notes": ["The remaining notes are on the crystal's structure and ground state.", "The magnetic order is undecided, since the lowest states are too close to rank with confidence."]}, "run_times": {"this_property": ["HSE06 single point with band energies (24 atoms, 18 k-points, bands at 7 k-points, spin-polarised): 53 s on 16 vCPUs (AMD EPYC)."]}}